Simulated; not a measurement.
{"formula": "LiAg5Cl6", "space_group": "C2/m", "property": "effective masses", "method": {"name": "r²SCAN without spin–orbit coupling or phonons, as the bare bands' conductivity masses, averaged over each edge's carriers at 300 K", "program": "The DFT code and BoltzTraP2 26.3.1", "known_error": "In our tests against HSE06 with spin–orbit coupling, r²SCAN's mean masses were 8% off for the electrons of 12 semiconductors and 13% off for the holes of nine, which were mostly too light."}, "notes": ["A carrier's mass is the harmonic mean over directions.", "The distance to the next band is the least at one k-point, among the states within 0.1 eV of the edge.", "Coordinates of k are in the reciprocal axes of the conventional cell.", "The remaining notes are on the crystal's structure and ground state.", "r²SCAN puts Cu's and Ag's filled d levels too high, so such a compound's gap is typically 1 to 2 eV too narrow, and can close."], "values": {"electron_mass_mₑ": 0.32, "electron_masses_by_direction_mₑ": {"at 6° from [10−1]": 0.33, "across that direction": 0.32}, "electron_density_of_states_mass_mₑ": 0.32, "effective_density_of_conduction_states_at_300_K_per_cm3": 4.5e+18, "conduction_bottom_at": "Γ", "distance_to_the_next_conduction_band_eV": 2.72, "hole_mass_mₑ": 1.5, "hole_masses_by_direction_mₑ": {"at 11° from [101]": 1.1, "at 12° from [10−1]": 1.4, "along b": 2.7}, "hole_density_of_states_mass_mₑ": 4.2, "effective_density_of_valence_states_at_300_K_per_cm3": 2.2e+20, "valence_top_at": "near k = (0.44, 0, −0.6)", "distance_to_the_next_valence_band_eV": 0.03}, "structure": {"cell": {"a": 6.746, "b": 11.673, "c": 6.709, "beta": 109.71}, "sites": [["Li", "2a", 0, 0, 0], ["Ag", "2d", 0, 0.5, 0.5], ["Ag", "4g", 0, 0.3333, 0], ["Ag", "4h", 0, 0.1688, 0.5], ["Cl", "4i", 0.2386, 0, 0.7632], ["Cl", "8j", 0.2412, 0.1603, 0.2458]], "relaxed_in": "r²SCAN", "starting_structure": "a calculated one from the Alexandria database"}, "ground_state": {"method": "r²SCAN", "program": "dft", "energy_above_hull_meV_per_atom": 11, "magnetic_order": "none"}, "run_times": {"this_property": ["r²SCAN single point with band energies, 5 runs (12 atoms, 36 k-points): from 10 s (bands at 68 k-points) to 34 s (bands at 320 k-points) on 16 vCPUs (Intel Xeon), summing to 92 s.", "r²SCAN single point with band energies (12 atoms, 36 k-points, bands at 1 k-point): 8 s on 4 vCPUs (Intel Xeon).", "BoltzTraP2, band interpolation and Boltzmann transport (12 atoms, 4 bands, 574 irreducible k-points): 7 s on 4 vCPUs (AMD EPYC).", "Together these used 26 vCPU-minutes."]}}